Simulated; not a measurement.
{"formula": "CaRhIrSn2", "space_group": "P4/nmm", "property": "orbital make-up of the electronic states", "method": {"name": "r²SCAN, with Löwdin's projections of the states", "program": "our DFT code", "known_error": "In our tests on 61 crystals, our DFT code and VASP agreed within 0.05 eV on a centre and 1 point on a share nine times in ten, but another choice of orbitals often changes a share by 10 to 60% of itself, and typically moves a centre by 0.1 eV, or by 0.3 for an early metal's d and 0.7 for a metal's p."}, "notes": ["Our DFT code projects the states on free atoms' orbitals, made orthogonal by Löwdin's method, and our own script averages over energy, so counts and shares are approximate.", "A shell's centre is the mean energy of the middle 80% of its filled states, over all its element's atoms, and its marks are the means around their 10% and 90% points. Its count includes its share of the bonds, so a formally empty shell has one too.", "Energies are from the Fermi level, and states are counted down to −12 eV, or −17 for Sn 5s and Sn 5p. A shell may have gaps between its marks, so its centre is a mean and needn't be a level. Weight in a distant band can pull a mark far out, and the centre too.", "Densities of states are of both spins, and are converged to about 5%, except beside narrow peaks and in dips. Those at the Fermi level are averaged over about 0.1 eV, so beside a steep edge they take in its tail.", "The rest of the states lies in shells that aren't named, such as most elements' outer s, or in no orbital, as between the atoms. Most metals' empty p shells aren't projected on, so their neighbours' counts and shares take in part of that weight.", "The empty d shell of Ca is projected on for the shares, and not for the counts.", "The d shell of Ca is wide enough to take in part of the neighbours' states, so its weight at the Fermi level can be too high.", "These states are calculated without spin–orbit coupling, which would split Ir 5d and Sn 5p."], "structure": {"origin_choice": 2, "cell": {"a": 4.464, "c": 10.766}, "sites": [["Ca", "2c", 0.25, 0.25, 0.2441], ["Rh", "2a", 0.75, 0.25, 0], ["Ir", "2c", 0.25, 0.25, 0.6338], ["Sn", "2b", 0.75, 0.25, 0.5], ["Sn", "2c", 0.25, 0.25, 0.8744]], "relaxed_in": "r²SCAN", "starting_structure": "a calculated one from the Open Quantum Materials Database"}, "values": {"filled_shells": {"Rh 4d": {"electrons_per_atom": 8.6, "centre_eV": -2.43, "lower_mark_eV": -4.1, "upper_mark_eV": -1.3}, "Ir 5d": {"electrons_per_atom": 8.4, "centre_eV": -2.62, "lower_mark_eV": -4.5, "upper_mark_eV": -1.2}, "Sn 5s": {"electrons_per_atom": 1.4, "centre_eV": -8.02, "lower_mark_eV": -9.9, "upper_mark_eV": -3.4}, "Sn 5p": {"electrons_per_atom": 2.8, "centre_eV": -3.46, "lower_mark_eV": -6.2, "upper_mark_eV": -0.8}}, "states_at_the_fermi_level_per_eV_per_atom": 0.44, "mean_states_per_eV_per_atom_in_ranges_from_the_fermi_level": {"−1.5 to 0 eV": 0.5, "−0.3 to 0 eV": 0.42, "0 to 0.3 eV": 0.51, "0 to 1.5 eV": 0.48}, "shares_at_the_fermi_level_percent": {"Sn 5p": 35, "Ir 5d": 22, "Ca 3d": 15, "Rh 4d": 14, "Sn 5s": 4, "the rest": 9}, "states_at_the_fermi_level_per_eV_per_atom_of_its_element": {"Ca 3d": 0.33, "Rh 4d": 0.31, "Ir 5d": 0.49, "Sn 5s": 0.043, "Sn 5p": 0.39}}, "ground_state": {"method": "r²SCAN", "program": "our DFT code", "energy_above_hull_meV_per_atom": 11, "magnetic_order": "none"}, "notes_on_the_results": {"notes": ["Within 1.5 eV of the Fermi level the density of states, per eV and atom and averaged over about 0.1 eV, is highest (1.17) at the lower end of that range. Within 1.5 eV of the Fermi level it is lowest (0.41) at −0.30 eV."]}, "run_times": {"this_property": ["Our DFT code, r²SCAN single point with density of states, 2 runs (10 atoms, 256 k-points, 1,350-point k-mesh for the density of states): 20 to 21 s each on 16 vCPUs (AMD EPYC).", "Of these, the runs added for the analysis of the shells (methods run: r²SCAN) used 5.6 vCPU-minutes.", "Of these, the runs added for the analysis of the Fermi level (methods run: r²SCAN) used 5.3 vCPU-minutes.", "A calculation may also rest on runs that weren't added for it."]}}